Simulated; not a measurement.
{"what": "The passage of one Y atom through monolayer h-BN with a four-atom hole (one N and its three neighbours) whose 6 rim atoms each carry one H.", "series": ["Metals through monolayer h-BN with a four-atom hole (one N and its three neighbours) whose 6 rim atoms each carry one H (the metal changes)", "Y through openings in monolayer h-BN (the opening changes)"], "method": "Plane-wave PAW DFT in our DFT code, with a smooth cutoff about 510 eV, Gaussian smearing of 0.01 eV, a dipole correction and a search for lower electronic states at each minimum and top. Structures, and every value that names no other method, are from r²SCAN+rVV10 on Γ alone, at its own lattice constant. The values of HSE06+rVV10, rev-vdW-DF2, RPBE are single points at those structures, and not their own minima or saddles. HSE06's rVV10 has our DFT code's own fitted damping. RPBE has no dispersion. The periodic cell is neutral, with one guest, and the sheet free-standing, with no substrate, metal film or field. Energies are static, with no zero-point or thermal terms, and with collinear spin and no spin–orbit coupling.", "search": "The learned potential PET-MAD-S 1.6 proposed the structures: it dropped the atom on up to ten spots of each face (or of one, where they're alike) and put it at 16 random places in the sheet, all within 3.1 Å of the defect's middle, and relaxed 1 way through, of which 1 had its minima relaxed in DFT. The minima and tops given here were then relaxed in r²SCAN+rVV10, with every atom free and the cell fixed, the tops by a climbing elastic band. The atom was also dropped into the widest channel, and straight over the potential's best landing, in r²SCAN+rVV10 itself. The path is the lowest over all those hops, which may be joined through copies by symmetry. Hops that looked far lower than the highest weren't climbed. No path was tried on which the atom stays behind in place of one of the sheet's, so a lower route may exist.", "lab_check": "The barriers are unchecked, as we found no measured one for a metal's passage through a known opening. Against related measurements, mostly on supported sheets or bulk crystals, r²SCAN+rVV10 missed two of our marks. Taking a top under the free atom's energy plus 0.3 eV as passable, it gave 4 of 5 reported outcomes (3 of them inferred with DFT's help), but not the only one that was blocked, Au at bilayer silica. For K on graphene it gave a binding 46% (0.46 eV) stronger, and a height just over 7% lower, than those on graphite, against marks of 25% and 7%. It met our marks on 6 bond lengths in graphene's holes (1.2% off on average; 4 are EXAFS fits of N-doped carbon powders) and on adatoms' sites and magnetism (5 of 6 right, but not Co's site).", "known_errors": "The search can miss a lower path or minimum. A second one, with other random starts and twice the effort, moved 5 of 58 random cases' barriers by over 0.1 eV: one down by 0.4 eV (53%), and four up by 8 to 14%. Another learned potential led DFT to a barrier over 0.1 eV lower in 2 of 27 (by 4 to 5%), and to such a deeper minimum in 1 of 28 (by 7% of its binding). Cells about twice as large moved 10 barriers by 0.05 eV on average (1.5% of their mean, but 45% of the smallest), and their binding energies by up to 7%, though the cases that depend most on the k-mesh weren't among them. In 4 cases VASP, on the same structures, differed by up to 0.02 eV in the barrier (at most 8%) and up to 0.13 eV in the binding energy (29% of that one).", "definitions": "A minimum counts if the guest has pulled none of the sheet's atoms from its place and lies within 3.9 Å of the defect's axis, or else only where no other was found. A landing is the lowest such one that an atom dropped from that side relaxed into, which can lie within the sheet, or at which the proposed paths stopped at over 0.5 Å from the middle on that side, if the way from there has the same top. A barrier is the path's top over that landing, so it leaves out the energy to get away again afterwards. The binding energy is the free atom's and the empty sheet's, less that of the deepest minimum that counts, which needn't lie on the path. A height is over the sheet's middle plane, as that lies about the atom. The solid metal is hcp Y.", "empty_sheet": {"cell": "B33N35H6", "unstrained_lattice_constant_A": 2.499, "faces_are_alike": true, "widest_straight_channel_radius_to_the_nuclei_A": 1.78, "buckling_A": 1.79, "cell_moment_muB": {"r²SCAN+rVV10": 0.0, "HSE06+rVV10": 0.0, "rev-vdW-DF2": 0.0, "RPBE": 0.0}, "highest_filled_and_lowest_empty_level_from_the_upper_vacuum_eV": {"r²SCAN+rVV10": [-5.99, -0.99], "HSE06+rVV10": [-6.55, -1.15]}, "about": "This is the lowest form that was found from starts near the plain cut. One whose atoms have hopped to other sites could be lower.", "largest_move_as_the_opening_relaxed_A": 1.51}, "free_atom_moment_muB": {"r²SCAN+rVV10": 1.0, "HSE06+rVV10": 1.0, "rev-vdW-DF2": 1.0, "RPBE": 1.0}, "energies": {"barrier_from_above_eV": {"r²SCAN+rVV10": 0.76, "HSE06+rVV10": 0.89, "rev-vdW-DF2": 0.7, "RPBE": 1.04}, "binding_energy_eV": {"r²SCAN+rVV10": 0.67, "HSE06+rVV10": 0.64, "rev-vdW-DF2": 0.66, "RPBE": -0.07}, "top_over_the_free_atom_eV": {"r²SCAN+rVV10": 0.15, "HSE06+rVV10": 0.33, "rev-vdW-DF2": 0.1, "RPBE": 0.98}, "top_over_the_deepest_minimum_eV": {"r²SCAN+rVV10": 0.82, "HSE06+rVV10": 0.97, "rev-vdW-DF2": 0.76, "RPBE": 0.91}, "deepest_minimum_over_the_solid_metal_eV": {"r²SCAN+rVV10": 3.66}, "top_over_the_solid_metal_eV": {"r²SCAN+rVV10": 4.48}, "deepest_minimum_over_an_adatom_on_the_perfect_sheet_eV": {"r²SCAN+rVV10": -0.06, "HSE06+rVV10": -0.11, "rev-vdW-DF2": -0.09, "RPBE": 0.02}, "top_over_an_adatom_on_the_perfect_sheet_eV": {"r²SCAN+rVV10": 0.76, "HSE06+rVV10": 0.86, "rev-vdW-DF2": 0.67, "RPBE": 0.93}}, "agreement": {"barrier_from_above": "The 4 functionals span 0.34 eV (45% of r²SCAN+rVV10's value), and agree on the sign.", "binding_energy": "The 4 functionals span 0.74 eV (110% of r²SCAN+rVV10's value), and differ in sign.", "top_over_the_free_atom": "The 4 functionals span 0.88 eV (587% of r²SCAN+rVV10's value), and agree on the sign."}, "rates": {"about": "log₁₀ of the passages a second of an atom at the upper landing, by Arrhenius's law with an assumed, and not calculated, attempt frequency of 10¹³ per second. It leaves out getting away on the far side, and the atom's leaving by easier ways.", "at_100_C": {"r²SCAN+rVV10": 2.7, "HSE06+rVV10": 1.0, "rev-vdW-DF2": 3.5, "RPBE": -1.0, "spread_in_decades": 4.6}, "at_400_C": {"r²SCAN+rVV10": 7.3, "HSE06+rVV10": 6.3, "rev-vdW-DF2": 7.8, "RPBE": 5.2, "spread_in_decades": 2.5}}, "landing_from_above": {"height_A": 2.5, "nearest_neighbours_A": {"B": [2.62], "N": [2.62, 2.77]}, "guest_hirshfeld_moment_muB": 0.77, "guest_bader_charge_e": 0.32, "largest_move_of_a_sheet_atom_A": 0.25, "cell_moment_muB": {"r²SCAN+rVV10": 1.0, "HSE06+rVV10": 1.0, "rev-vdW-DF2": 1.0, "RPBE": 1.0}, "highest_filled_and_lowest_empty_level_from_the_upper_vacuum_eV": {"r²SCAN+rVV10": [-3.19, -1.91], "HSE06+rVV10": [-3.48, -1.86]}}, "deepest_minimum": {"height_A": 2.04, "nearest_neighbours_A": {"N": [2.56, 2.63], "B": [2.68, 2.79]}, "guest_hirshfeld_moment_muB": 0.55, "guest_bader_charge_e": 0.47, "largest_move_of_a_sheet_atom_A": 1.09, "cell_moment_muB": {"r²SCAN+rVV10": 1.0, "HSE06+rVV10": 1.0, "rev-vdW-DF2": 1.0, "RPBE": 1.0}, "highest_filled_and_lowest_empty_level_from_the_upper_vacuum_eV": {"r²SCAN+rVV10": [-3.34, -2.02], "HSE06+rVV10": [-3.51, -1.94]}}, "top_of_the_path": {"height_A": -0.06, "nearest_neighbours_A": {"H": [2.36, 2.4], "N": [2.39, 2.45, 2.61, 2.63], "B": [2.67]}, "guest_hirshfeld_moment_muB": 0.62, "guest_bader_charge_e": 0.73, "largest_move_of_a_sheet_atom_A": 1.04, "cell_moment_muB": {"r²SCAN+rVV10": 1.0, "HSE06+rVV10": 1.0, "rev-vdW-DF2": 1.0, "RPBE": 1.0}, "highest_filled_and_lowest_empty_level_from_the_upper_vacuum_eV": {"r²SCAN+rVV10": [-2.26, -1.36], "HSE06+rVV10": [-2.49, -1.24]}, "energy_of_bending_the_sheet_alone_eV": 1.94}, "path": {"about": "From above to below, in r²SCAN+rVV10. Energies count from the landing from above, and the images' include the smearing's entropy.", "steps": [{"minimum_eV": 0.0, "height_A": 2.5, "nearest_neighbours_A": {"B": [2.62], "N": [2.62, 2.77]}}, {"hop": "climbed", "top_eV": 0.56, "images_height_A": [2.5, 2.67, 2.16, 2.06, 1.07, 0.32], "images_eV": [0.0, 0.02, -0.04, 0.09, 0.56, 0.38], "images_cell_moment_muB": [1.0, 1.0, 1.0, 1.0, 1.0, 1.0], "its_dips_relaxed": [{"minimum_eV": -0.06, "height_A": 2.04, "nearest_neighbours_A": {"N": [2.56, 2.63], "B": [2.68, 2.79]}}]}, {"minimum_eV": 0.38, "height_A": 0.32, "nearest_neighbours_A": {"H": [2.44, 2.48], "N": [2.48, 2.54, 2.65, 2.71], "B": [2.79]}}, {"hop": "climbed", "top_eV": 0.76, "images_height_A": [0.32, -0.06, 0.33, 0.02, -0.32], "images_eV": [0.38, 0.76, 0.7, 0.75, 0.38], "images_cell_moment_muB": [1.0, 1.0, 1.0, 1.0, 1.0]}, {"minimum_eV": 0.38, "height_A": -0.32, "nearest_neighbours_A": {"H": [2.44, 2.48], "N": [2.48, 2.54, 2.65, 2.71], "B": [2.79]}}, {"hop": "a copy of another by symmetry", "top_eV": 0.56, "images_height_A": [-0.32, -1.07, -2.06, -2.16, -2.67, -2.5], "images_eV": [0.38, 0.56, 0.09, -0.04, 0.02, 0.0], "images_cell_moment_muB": [1.0, 1.0, 1.0, 1.0, 1.0, 1.0], "its_dips_relaxed": [{"minimum_eV": -0.06, "height_A": -2.04, "nearest_neighbours_A": {"N": [2.56, 2.63], "B": [2.68, 2.79]}}]}, {"minimum_eV": 0.0, "height_A": -2.5, "nearest_neighbours_A": {"B": [2.62], "N": [2.62, 2.77]}}], "crosses_this_far_from_the_axis_A": 0.4}, "structures": {"about": "Cartesian positions in Å, from r²SCAN+rVV10, of the guest and of 24 of the sheet's atoms about its way.", "cell": [[14.996, 0.0, 0.0], [-7.498, 12.987, 0.0], [0.0, 0.0, 14.0]], "empty": ["B -2.49 2.89 -0.25", "N -1.26 2.27 -0.64", "B 1.25 -3.62 0.19", "N 1.32 -2.20 0.01", "N 2.57 -0.04 -0.01", "B 0.00 2.96 -0.64", "N 1.26 2.33 -0.90", "B 2.54 -1.47 0.00", "B 3.76 0.72 -0.18", "B 2.51 2.92 -0.52", "N -3.78 -2.18 0.30", "B -3.75 0.71 0.24", "N -2.59 -0.04 0.63", "N -3.72 2.15 -0.01", "B -1.27 -3.64 0.52", "N 0.00 -4.33 0.35", "B -2.57 -1.48 0.64", "N -1.39 -2.25 0.89", "H -0.58 -1.79 1.28", "H -1.76 0.47 0.88", "H -1.28 1.29 -0.89", "H 1.27 1.40 -1.28", "H 1.71 0.46 0.17", "H 0.46 -1.71 -0.17"], "landing_from_above": ["Y 2.01 -0.78 2.55", "B -2.49 2.89 -0.23", "N -1.26 2.26 -0.61", "B 1.26 -3.63 0.32", "N 1.32 -2.18 0.26", "N 2.57 -0.02 0.11", "B -0.01 2.95 -0.63", "N 1.26 2.32 -0.90", "B 2.56 -1.47 0.08", "B 3.78 0.74 -0.15", "B 2.51 2.92 -0.53", "N -3.78 -2.19 0.25", "B -3.75 0.71 0.25", "N -2.61 -0.05 0.67", "N -3.72 2.15 0.02", "B -1.29 -3.64 0.56", "N 0.00 -4.33 0.43", "B -2.58 -1.48 0.65", "N -1.42 -2.26 0.94", "H -0.67 -1.81 1.45", "H -1.78 0.44 0.99", "H -1.28 1.27 -0.81", "H 1.25 1.40 -1.32", "H 1.70 0.49 0.13", "H 0.45 -1.71 0.07"], "deepest_minimum": ["Y 1.90 1.27 1.54", "B -2.52 2.91 -0.17", "N -1.30 2.31 -0.63", "B 1.26 -3.64 0.01", "N 1.34 -2.26 -0.38", "N 2.58 -0.10 -0.51", "B -0.05 2.98 -0.52", "N 1.21 2.31 -0.79", "B 2.55 -1.53 -0.31", "B 3.80 0.70 -0.43", "B 2.50 2.95 -0.47", "N -3.77 -2.18 0.34", "B -3.75 0.72 0.30", "N -2.57 -0.03 0.63", "N -3.73 2.15 0.08", "B -1.25 -3.62 0.43", "N 0.00 -4.32 0.24", "B -2.54 -1.46 0.60", "N -1.33 -2.22 0.75", "H -0.50 -1.73 1.06", "H -1.73 0.46 0.90", "H -1.31 1.32 -0.84", "H 1.17 1.66 -1.56", "H 1.74 0.27 -0.90", "H 0.47 -1.78 -0.56"], "top_of_the_path": ["Y -0.40 -0.19 0.04", "B -2.49 2.88 -0.10", "N -1.26 2.22 -0.57", "B 1.25 -3.59 0.07", "N 1.27 -2.17 -0.29", "N 2.61 -0.05 -0.40", "B 0.00 2.97 -0.60", "N 1.24 2.35 -0.98", "B 2.55 -1.46 -0.27", "B 3.81 0.72 -0.42", "B 2.52 2.93 -0.61", "N -3.79 -2.20 0.42", "B -3.76 0.71 0.40", "N -2.61 -0.04 0.93", "N -3.71 2.14 0.15", "B -1.27 -3.62 0.51", "N 0.00 -4.30 0.28", "B -2.60 -1.50 0.78", "N -1.36 -2.24 0.98", "H -0.72 -1.96 1.75", "H -2.10 0.39 1.73", "H -1.39 1.55 -1.36", "H 1.16 1.53 -1.59", "H 1.81 0.55 -0.31", "H 0.71 -1.95 -1.15"]}, "run_times": ["relaxation with r²SCAN+rVV10 in our DFT code (2 atoms): 4 s on 8 vCPUs (AMD EPYC).", "starting structures, relaxed by the learned potential PET-MAD-S 1.6 (74 atoms): 88 s on 4 vCPUs (AMD EPYC).", "r²SCAN+rVV10 relaxations in our DFT code, with searches for lower electronic states, 18 runs (74 to 75 atoms): 35 to 1,384 s each on 16 vCPUs (AMD EPYC, Intel Xeon).", "a search for resting places and paths, by the learned potential PET-MAD-S 1.6 (75 atoms): 348 s on 8 vCPUs (Intel Xeon).", "r²SCAN+rVV10 climbing elastic band in our DFT code, with a search for lower electronic states at its top, 2 runs (75 atoms): 1,149 to 2,307 s each on 16 vCPUs (AMD EPYC).", "single points in our DFT code, with searches for lower electronic states, by r²SCAN+rVV10, rev-vdW-DF2, RPBE, 5 runs (1 to 75 atoms): 43 to 318 s each on 16 vCPUs (AMD EPYC, Intel Xeon).", "HSE06+rVV10 single point in our DFT code, started from r²SCAN+rVV10's, with searches for lower electronic states, 3 runs (75 atoms): 20 to 30 s each on one H100.", "single points in our DFT code, with searches for lower electronic states, by r²SCAN+rVV10 (74 atoms): 45 s on 16 vCPUs (AMD EPYC).", "HSE06+rVV10 single point in our DFT code, started from r²SCAN+rVV10's, with searches for lower electronic states, 2 runs (1 to 74 atoms): 21 to 24 s each on one H200.", "r²SCAN+rVV10 relaxation of the solid metal in our DFT code (2 atoms): 53 s on 8 vCPUs (AMD EPYC)."]}